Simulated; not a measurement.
{"formula": "Ce2Br5Cl", "space_group": "Pm", "property": "refractive index and optical absorption", "method": {"name": "r²SCAN+U by independent particles, moved to HSE06's gap, without excitons, local fields, phonons or spin–orbit coupling", "program": "dft", "known_error": "We have no test on magnets, and in our tests on 54 other crystals with direct gaps over 1.2 eV, it missed the refractive index measured below the gap by 3% on average."}, "notes": ["Spin–orbit coupling, which is left out, splits a partly filled f shell, and may change the gap and this spectrum markedly.", "The onsets share the error of HSE06's gap. We have no test on such magnets, and in our tests on 44 magnetic insulators of 3d metals HSE06 missed the measured gap by 0.7 eV on average.", "The remaining notes are on the crystal's structure and ground state.", "In our tests on UO₂, CeO₂ and CeF₃, the gap in r²SCAN+U was about 1 to 3 eV too narrow (against the measured gaps in Chen and Kaltsoyannis, J. Phys. Chem. C 126, 11426, 2022; Lukens et al., Chemical Science, 2023; and Itoh et al., Journal of Luminescence, 2009).", "r²SCAN+U can choose the wrong magnetic order, or give one to a crystal that really has none."], "caution": "Some of these results are doubtful; see the notes after them.", "values": {"refractive_index_at_long_wavelengths": 1.89, "electronic_permittivity": 3.58, "refractive_index_at_589_nm": 1.93, "refractive_index_at_589_nm_by_polarisation": {"at 26° from c": 1.9, "at 55° from a": 1.92, "along b": 1.96}, "birefringence_at_long_wavelengths": 0.059, "birefringence_at_589_nm": 0.063, "abbe_number": 39, "onset_of_direct_absorption_at_1_per_μm_eV": 4.43, "onset_above_band_gap_eV": 0.05, "onset_of_direct_absorption_at_10_per_μm_eV": 5.96, "direct_absorption_at_589_nm_per_μm": 0, "efficiency_of_an_ideal_solar_cell_0.5_μm_thick_by_direct_absorption_percent": 0.0}, "structure": {"cell": {"a": 7.901, "b": 4.404, "c": 7.986, "beta": 118.58}, "sites": [["Ce", "1a", 0, 0, 0], ["Ce", "1b", 0.3296, 0.5, 0.6681], ["Br", "1a", 0.0481, 0, 0.4318], ["Br", "1a", 0.3682, 0, 0.9494], ["Br", "1a", 0.5856, 0, 0.6341], ["Br", "1b", 0.2788, 0.5, 0.2518], ["Br", "1b", 0.7525, 0.5, 0.037], ["Cl", "1b", 0.9864, 0.5, 0.7518]], "relaxed_in": "r²SCAN+U (U = 1 eV on Ce)", "starting_structure": "a calculated one from the Open Quantum Materials Database"}, "ground_state": {"method": "r²SCAN+U", "program": "dft", "energy_above_hull_meV_per_atom": 4, "magnetic_order": "ferromagnetic", "kind_of_order_is_decided_in_this_method": false}, "notes_on_the_results": {"notes": ["Every transition is moved up by 2.43 eV, which makes the least direct gap 4.39 eV, as in HSE06. That is also its band gap, to within 0.02 eV.", "The transition across r²SCAN+U's least direct gap, at Γ, is forbidden or nearly so: its Kane energy 2|p|²/m is under 0.01 eV. No transition at that point up to 3.0 eV higher has a mean Kane energy of 1 eV.", "The polarisations' onsets lie close together: their spread, from where one reaches 1 per μm to where all do, is 0.04 eV.", "Up to 11 eV, the mean ε₂, smoothed by 0.1 eV, has peaks of 0.56 at 5.3 eV, 1.4 at 6.2 eV and 7.2 at 9.2 eV.", "The shift exceeds the gap that it corrects, so the strength of the absorption near the edge is uncertain. Where that absorption is strong, the index is uncertain too, even at long wavelengths. In a magnet one shift for all transitions is crude, and those within an ion's own shell, which colour many such crystals, are missing. Its magnetic order, with its orbitals, has less symmetry than the given structure, and so adds to any difference between polarisations. Domains, or warmth, would average that part out. r²SCAN+U misplaces the f levels of Ce, so the transitions from or to them are unreliable.", "The remaining notes are on the crystal's structure and ground state.", "The magnetic order is undecided, since the lowest states are too close to rank with confidence.", "The gap depends on the order: in r²SCAN+U and on the same k-points, another state, with opposed spins and no net moment, has a gap that is 0.08 eV wider."]}, "run_times": {"this_property": ["HSE06 single point with band energies, with its SCF unconverged (8 atoms, 45 k-points, bands at 9 k-points, spin-polarised): 22 s on 16 vCPUs (AMD EPYC).", "HSE06 single point with band energies (8 atoms, 45 k-points, bands at 9 k-points, spin-polarised): 11 min on 16 vCPUs (AMD EPYC).", "r²SCAN+U single point with independent-particle optics, 2 runs (8 atoms, 200 k-points, spin-polarised): 9.0 min (1 k-point for the optics, 40 empty bands) and 12 min (68 empty bands, k·p interpolation between the k-points) on 16 vCPUs.", "Together these used 8.5 vCPU-hours."]}}